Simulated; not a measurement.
{"formula": "YRhIrGa2", "space_group": "I-4m2", "property": "Mössbauer parameters", "of": {"nucleus": "193Ir"}, "method": {"name": "r²SCAN", "program": "dft", "known_error": "These runs use's own PAW data, which differ from the ground state's."}, "notes": ["Spin–orbit coupling is left out, which can move the gradients at and beside Ir. In our tests it moved some heavy elements' by next to nothing, and Bi's in Bi₂Se₃ by over half."], "values": {"sites": {"Ir": {"isomer_shift_mm_per_s": -0.17, "quadrupole_splitting_mm_per_s": 1.7, "Vzz_1e21_V_per_m2": 11.0, "asymmetry": 0, "Vzz_axis": "along c"}}}, "structure": {"cell": {"a": 4.227, "c": 9.888}, "sites": [["Y", "2a", 0, 0, 0], ["Rh", "2c", 0, 0.5, 0.25], ["Ir", "2d", 0, 0.5, 0.75], ["Ga", "4e", 0, 0, 0.3744]], "relaxed_in": "r²SCAN", "starting_structure": "a calculated one from the Alexandria database"}, "ground_state": {"method": "r²SCAN", "program": "dft", "energy_above_hull_meV_per_atom": 13, "magnetic_order": "none"}, "notes_on_the_results": {"notes": ["The parameters are for atoms at rest. Velocities are for the γ ray of 73 keV. The splitting has the sign of eQVzz, for the ground level's tabulated quadrupole moment Q of +751 mb (Stone, IAEA, INDC(NDS)-0833, 2021).", "By Löwdin's projections in the DFT code, Ir's d orbitals hold 8.10 electrons, and dxy + dx²−y² − (dxz + dyz)/2 − dz² is −0.11, with z along the axis of Vzz. These counts move charge from anions to cations, so they compare only between sites with like neighbours, and to about 0.03 electron. A positive imbalance makes Vzz more positive, but uneven p orbitals, which aren't counted, often outweigh it.", "The isomer shift is against Ir metal, from the density at the nucleus by a straight line that is fitted to the measured shifts of 7 sites. So few sites make the known error itself unsure, and five of them are complex ions, which we calculated in salts of our own choice."]}, "run_times": {"this_property": ["r²SCAN single point with electric field gradients (5 atoms, 4,500 k-points): 43 s on 4 vCPUs (Intel Xeon).", "r²SCAN single point with electric field gradients on a coarser k-mesh as a check (5 atoms, 2,025 k-points): 46 s on 4 vCPUs (Intel Xeon).", "r²SCAN single point (5 atoms, 972 k-points): 14 s on 4 vCPUs (AMD EPYC).", "Together these used 6.9 vCPU-minutes."]}}